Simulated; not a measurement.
{"formula": "AgInTe2", "space_group": "I-42d", "property": "the electronic and static permittivities, Born charges and optical vibrations at Γ", "method": {"name": "the dielectric response, starting from the crystal as relaxed in revPBE+D3", "program": "our DFT code", "as_run": ["Our DFT code calculated the response to a field and the vibrations at Γ by perturbation theory in revPBE+D3, for the relaxed crystal. The k-mesh may be coarse for the vibrations. It wasn't refined further, since a small error in their forces would change the static permittivity by under 4%."], "in_general": "Perturbation theory gives the electronic permittivity and, except in most magnets, the Born charges. Where it can't take the ground state's functional, another stands in. Harmonic vibrations give the ions' part. Against measurements, r²SCAN's electronic permittivity was typically 5% off (HSE06's 2%), at worst 31% high or 66% low, and the top frequency 3%. Across 120 crystals, r²SCAN's static permittivity was typically 4% off below 20, and 21% above. Our DFT code gives the electrons' response and force constants. A repeat uses VASP. Our own scripts take slopes where runs give only forces or Berry phases, impose symmetry and sum rules, find the modes, and apply Gonze and Lee's formulas.", "caveats": ["In our tests r²SCAN's ε∞ was 7% above measurement in GaAs, but 29% in Cu₂O, whose band edge has d states."]}, "notes": ["Our DFT code calculated the response to a field and the vibrations at Γ by perturbation theory in revPBE+D3, for the relaxed crystal. The k-mesh may be coarse for the vibrations. It wasn't refined further, since a small error in their forces would change the static permittivity by under 4%."], "caution": "Some of these results are doubtful; see the notes after them.", "structure": {"cell": {"a": 6.447, "c": 12.708}, "sites": [["Ag", "4a", 0, 0, 0], ["In", "4b", 0, 0, 0.5], ["Te", "8d", 0.2435, 0.25, 0.125]], "relaxed_in": "revPBE+D3", "starting_structure": "a measured one from the Crystallography Open Database"}, "values": {"electronic_permittivity": null, "static_permittivity": null, "refractive_index": null, "birefringence": null, "lowest_optical_vibration_at_Γ_in_cm⁻¹": null, "highest_vibration_at_Γ_without_the_longitudinal_shift_in_cm⁻¹": null, "highest_vibration_at_Γ_with_the_longitudinal_shift_in_cm⁻¹": null}, "notes_on_the_results": {"notes": ["This tool's values are printed only as calculated, and are too unsure to count as results. In revPBE+D3 the least direct gap is only 0.27 eV, which is under the limit that we set for relying on the response to a field. The response to a field didn't converge with the k-points. Our DFT code puts the error of ε∞ at 11.", "Electronic permittivity ε∞, with the ions held: 11.64 in the plane of a and b and 12.72 along c, with a mean of 12.00. Well below the gap and above the vibrations, the mean gives a refractive index of 3.465, and the birefringence is 0.155, with the higher index for a field along c. In revPBE+D3, whose gaps are usually too narrow, the least direct gap is only 0.27 eV, so the index and the figures that follow from it may be too large. In our tests r²SCAN's ε∞ was 7% above measurement in GaAs, but 29% in Cu₂O, whose band edge has d states.", "Born charges in e, as means over directions: Ag +1.17, In +2.75, Te −1.96 (principal values −2.73, −1.69 and −1.46).", "Static permittivity, with the ions free and the cell held: 13.7 in the plane of a and b and 15.4 along c, with a mean of 14.3. Of the 2.27 that the ions add to the mean, 0.89 comes from the vibration at 168 cm⁻¹ (kinetic energy 54% In and 44% Te), 0.45 from that at 140 cm⁻¹ (52% Te and 41% Ag) and 0.38 from that at 144 cm⁻¹ (56% Te and 40% Ag). The polar vibrations' mean frequency, weighted by what each adds and taken over inverse squares, is 154 cm⁻¹. That leaves out those under 112 cm⁻¹, which together add only 0.09.", "Optical vibrations at Γ, without the longitudinal shift, in cm⁻¹: 16* (×2), 37*, 46* (×2), 46, 112* (×2), 122, 125, 126, 135, 140*, 144* (×2), 168* (×2), 170*, 171* (×2), 172. Those marked * are infrared-active. The lowest one's kinetic energy is 49% Ag and 41% Te, and the highest one's 50% Te and 48% In. With the field that a long polar wave brings, the highest frequency in any direction is 179 cm⁻¹, and that vibration's kinetic energy is 54% In and 45% Te.", "The lowest frequency is too near zero to tell whether the crystal would distort, since for such a vibration a real one under 20 cm⁻¹ can't be told from an imaginary one."], "on_the_method": {"caveats": ["This tool's values are printed only as calculated, and are too unsure to count as results.", "In revPBE+D3, whose gaps are usually too narrow, the least direct gap is only 0.27 eV, so the index and the figures that follow from it may be too large.", "The lowest frequency is too near zero to tell whether the crystal would distort, since for such a vibration a real one under 20 cm⁻¹ can't be told from an imaginary one."]}}, "run_times": {"this_calculation": ["Our DFT code, revPBE+D3 DFPT Γ-point phonons, permittivity and Born charges with their ground state (8 atoms, 147 k-points, 320-point k-mesh for the field's response in a reduced basis): 3.0 min on 16 vCPUs (AMD EPYC).", "Our DFT code, revPBE+D3 DFPT permittivity and Born charges with their ground state (8 atoms, 600 k-points, 1,920-point k-mesh for the field's response in a reduced basis): 9.3 min on 16 vCPUs (AMD EPYC).", "Together these used 3.3 vCPU-hours."]}}